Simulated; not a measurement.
{"material": "amorphous Si₇₄C₂₆ at 2.487 g/cm³", "nominal_atomic_percent": {"C": 26.0, "Si": 74.0}, "how_its_cells_were_made": "Learned potentials (NEPs) cooled 6 melts of about 100 atoms (starting temperature 2900 to 3600 K) at 7.8 to 100 K/ps, at the stated density. Of several coolings of each, the amorphous one of lowest energy was annealed by the learned potential PET-MAD. The amorphous ones were 5 from the NEP fitted to PBEsol. VASP, in r²SCAN+rVV10 without spin, then relaxed each glass's atoms at 0 K. Springs hindered gas molecules from forming while it was hot. The density is an input. So fast a quench leaves far more dangling bonds than a real film has, and the composition may really crystallise or unmix.", "remarks": ["Some of these results are doubtful; see the notes after them."], "cell": "Number 5 of 5. One cell's values scatter about the glass's.", "atoms_in_the_cell": {"C": 26, "Si": 74}, "structure": {"method": "A learned potential's quench, last relaxed in r²SCAN+rVV10 by our DFT code.", "cubic_cell_side_angstrom": 11.687, "positions_angstrom": {"C": [[7.16, 8.07, 2.61], [6.11, 10.51, 1.32], [4.83, 5.9, 6.66], [9.97, 2.85, 5.92], [5.29, 1.49, 11.51], [9.39, 1.9, 8.96], [6.31, 3.86, 2.28], [4.56, 9.35, 3.69], [1.7, 8.15, 3.66], [2.57, 1.3, 4.97], [6.55, 8.06, 5.58], [4.54, 7.91, 1.03], [5.35, 0.84, 6.1], [9.57, 3.43, 2.69], [4.82, 3.48, 4.86], [7.08, 3.15, 7.18], [8.44, 0.43, 6.72], [9.82, 0.29, 3.94], [7.42, 5.16, 4.74], [7.13, 10.78, 4.14], [4.97, 1.02, 2.97], [3.37, 3.53, 1.87], [2.73, 0.66, 0.39], [7.79, 1.09, 1.68], [4.52, 6.26, 3.7], [7.48, 2.06, 4.44]], "Si": [[11.35, 1.62, 6.36], [10.72, 6.93, 1.78], [5.17, 7.78, 2.71], [8.4, 11.34, 2.85], [7.35, 11.01, 10.07], [1.45, 3.15, 2.09], [2.65, 10.47, 0.89], [6.4, 2.8, 10.56], [0.11, 4.83, 8.43], [5.48, 2.11, 7.62], [2.44, 8.78, 8.48], [3.65, 6.88, 11.53], [5.86, 6.32, 5.1], [2.31, 4.01, 7.82], [7.61, 8.9, 4.28], [0.84, 4.81, 4.74], [1.99, 8.45, 10.89], [6.99, 4.25, 8.69], [6.62, 2.03, 2.78], [4.91, 9.01, 5.58], [11.26, 1.59, 8.75], [7.67, 9.47, 1.43], [0.88, 9.98, 7.2], [3.71, 4.5, 0.19], [10.81, 10.09, 11.09], [11.49, 7.75, 11.34], [4.07, 1.68, 1.38], [9.2, 8.35, 8.56], [9.94, 11.48, 5.78], [2.71, 9.67, 3.43], [0.68, 3.08, 10.11], [3.51, 7.34, 6.58], [4.42, 11.02, 6.64], [4.66, 4.38, 3.17], [2.36, 11.13, 5.48], [11.24, 4.56, 2.66], [8.7, 2.27, 7.21], [6.66, 0.33, 0.37], [11.4, 11.25, 3.13], [8.28, 6.73, 1.84], [3.78, 0.99, 10.46], [9.77, 8.05, 4.83], [1.64, 2.73, 5.85], [5.57, 10.86, 3.08], [7.92, 4.68, 2.93], [5.55, 7.27, 10.12], [8.88, 0.08, 8.52], [10.99, 0.27, 0.92], [8.79, 5.06, 10.04], [6.06, 4.41, 0.46], [1.15, 1.4, 3.75], [6.76, 3.51, 5.36], [9.31, 2.06, 1.15], [4.27, 4.1, 6.57], [7.07, 0.47, 5.45], [3.8, 10.74, 8.85], [10.41, 9.31, 6.67], [2.56, 6.72, 4.45], [8.85, 6.02, 5.72], [10.55, 6.58, 9.45], [7.31, 6.25, 11.43], [8.65, 9.31, 10.85], [4.39, 1.65, 4.68], [11.2, 10.98, 8.92], [5.5, 9.61, 9.89], [8.79, 2.75, 10.56], [4.79, 9.61, 0.43], [9.34, 2.23, 4.2], [10.64, 4.58, 6.29], [3.02, 3.19, 9.91], [5.92, 6.15, 8.15], [11.62, 8.55, 3.36], [1.08, 1.63, 0.36], [7.56, 7.44, 7.12]]}}, "density": {"method": "It's an input.", "g_per_cm3": 2.49}, "pressure": {"method": "The static pressure at that density, in r²SCAN+rVV10 by our DFT code.", "known_error": "It was within 1.5 GPa of VASP's in 19 films. It depends on the quench, and isn't a prediction of a deposited film's stress.", "gpa": -3.9}, "thermal_conductivity": {"method": "Calculated by the harmonic theory of Allen and Feldman, in r²SCAN+rVV10 without spin, by our plane-wave PAW DFT code. That relaxed the cell's atoms again at its volume, to 0.003 eV/Å, and found its force constants by perturbation theory, at 500 eV and the k-point (¼, ¼, ¼). They were interpolated to 4×4×4 wavevectors. The long-ranged forces of the Born charges are left out in this cell, where the filled and empty levels at that k-point, which may be a defect's, lie within 0.5 eV, and the levels there are smeared by 0.05 eV. A mode's diffusivity sums its couplings to the others by the heat flux, and we gave that sum's delta function a Gaussian's standard deviation of 1.3 meV, which is four spacings of the lower half of the modes. The modes have Bose–Einstein statistics, and the structure is frozen at every temperature. Anharmonicity, the long free paths of sound waves, any electrons' heat and a film's interfaces are left out.", "known_error": "It failed its check, and can read far too low. For 17 films of silicon nitride, silicon and carbon at room temperature, it gave a median 0.7 of the measured value, and 0.4 to 1.0 for eight in ten. It told them apart no better than one constant does. Hydrogenated silicon came out at a third of the measured value, and a bulk diamond-like carbon at under a tenth. Three carbon films read 0.8 to 1.5 at room temperature, and 0.4 to 0.9 at 100 K.", "cautions": ["Some of these results are doubtful; see the notes after them."], "at_300_k_w_per_m_k": 0.798, "along_x_y_and_z_at_300_k_w_per_m_k": [0.714, 0.869, 0.812], "by_temperature_w_per_m_k": {"100 K": 0.408, "150 K": 0.582, "200 K": 0.689, "250 K": 0.755, "300 K": 0.798, "400 K": 0.847, "500 K": 0.872, "600 K": 0.887}, "notes_on_the_results": {"cautions": ["In this cell, halving or doubling the Gaussian changes the value at 100 K by 16%."]}}, "notes_on_the_results": {"remarks": ["1 of the 6 melts ended with crystallites or stacked layers, and is left out."]}, "run_times": ["r²SCAN+rVV10 relaxation, perturbation theory and Allen–Feldman sums in our DFT code (100 atoms): 559 s on 16 vCPUs (AMD EPYC)."]}